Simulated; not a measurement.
{"formula": "CoN2F2", "space_group": "P-3m1", "property": "a calculation that gave no result", "of": {"calculation": "the phonons' Boltzmann equation", "settings": {"functional": "r2SCAN", "temperature": 300, "grain": 100}}, "method": {"name": "the phonons' Boltzmann equation, for the crystal as relaxed in r²SCAN+rVV10", "program": "dft"}, "notes": ["The remaining notes are on the crystal's structure and ground state.", "Without a U, the gap in r²SCAN+rVV10 of a compound with moments on an open d shell can be several times too narrow.", "r²SCAN+rVV10 can choose the wrong magnetic order, or give one to a crystal that really has none."], "caution": "Some of these results are doubtful; see the notes after them.", "structure": {"cell": {"a": 3.197, "c": 7.674}, "sites": [["Co", "1a", 0, 0, 0], ["N", "2c", 0, 0, 0.4288], ["F", "2d", "1/3", "2/3", 0.1176]], "relaxed_in": "r²SCAN+rVV10", "starting_structure": "a calculated one from the Alexandria database"}, "ground_state": {"method": "r²SCAN+rVV10", "program": "dft", "energy_above_hull_meV_per_atom": 69, "magnetic_order": "antiferromagnetic"}, "notes_on_the_results": {"notes": ["The conductivity isn't settled, since the fitted force constants miss the harmonic forces by 16.4%, where the limit is 15%. That is a failure of the fit, which in a magnet or a metal can come of the electrons changing their state as the atoms move.", "The remaining notes are on the crystal's structure and ground state.", "The crystal's relaxation began in space group C2/m with 5 atoms in the primitive cell, and ended within 0.03 Å of the higher symmetry of space group P-3m1."]}, "run_times": {"this_calculation": ["Drawing of randomly displaced supercells: 2 s on 4 vCPUs (AMD EPYC).", "r²SCAN+rVV10 single point, 38 runs (spin-polarised): from 19 s (80 atoms, 2 k-points) to 78 s (100 atoms, 2×2×2 k-mesh) on 16 vCPUs (AMD EPYC), summing to 24 min.", "PBEsol+U single point, 4 runs (20 atoms, spin-polarised): from 9 s (18 k-points, light settings) to 16 s (36 k-points) on 4 vCPUs (AMD EPYC), summing to 51 s.", "PBEsol+U search for the lowest filling of the orbitals, 2 runs (20 atoms, spin-polarised, light settings): 10 s (12 k-points) and 37 s (18 k-points) on 4 vCPUs (AMD EPYC).", "PBEsol+U relaxation, 3 runs (20 atoms, spin-polarised): from 10 s (36 k-points, 2 steps) to 23 s (36 k-points, 10 steps) on 16 vCPUs (AMD EPYC), summing to 55 s.", "PBEsol+U single point with band energies, 2 runs (20 atoms, 144 k-points, spin-polarised): 19 s (bands at 22 k-points) and 27 s (bands at 101 k-points) on 16 vCPUs (AMD EPYC).", "PBEsol+U DFPT permittivity and Born charges with their ground state (20 atoms, 36 k-points, further k-points of its own for the field's response, spin-polarised): 1.8 min on 16 vCPUs (AMD EPYC).", "phono3py, harmonic phonons, after a fit of force constants to given forces (5 atoms, 2,527 q-points): 10 s on 16 vCPUs (AMD EPYC).", "Together these used 7.4 vCPU-hours."]}}